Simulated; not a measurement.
{"formula": "ZrGeTe4", "space_group": "Cmc2_1", "property": "relaxed structure and ground state", "method": {"name": "rVV10", "program": "VASP 6.6.1", "in_general": "The crystal is relaxed with density functional theory in VASP, a plane-wave PAW code, using rVV10, a nonlocal van der Waals functional, with spin. DFT starts from a learned potential's guess (PET-MAD or PET-OMat) where that lies near the starting structure, and from the starting structure too where the guess goes far. A few collinear magnetic orders are tried wherever a moment survives, and the relaxation keeps the starting symmetry unless such an order lowers it. All this is at 0 K, for perfectly ordered crystals, without zero-point energy, spin–orbit coupling or a Hubbard U. VASP gives the energies, forces and stresses, and our own optimiser moves the atoms and the cell, with the stress corrected for the finite cutoff.", "caveats": ["Spin–orbit coupling, which is left out, may narrow or close this gap. In our tests on 257 tellurides, pooled over methods from PBE and r²SCAN to hybrids and G₀W₀, it took 0.2 eV off the gap in the median, and up to 0.6."]}, "structure": {"cell": {"a": 4.071, "b": 16.324, "c": 11.236}, "sites": [["Zr", "4a", 0, 0.1509, 0], ["Ge", "4a", 0, 0.2721, 0.1903], ["Te", "4a", 0, 0.1181, 0.7269], ["Te", "4a", 0, 0.2223, 0.4259], ["Te", "4a", 0, 0.4005, 0.6876], ["Te", "4a", 0, 0.4841, 0.4692]], "relaxed_in": "rVV10", "starting_structure": "a measured one from the Crystallography Open Database", "before_relaxation": {"space_group": "Cmc2_1", "cell": {"a": 3.979, "b": 15.93, "c": 10.996}, "sites": [["Zr", "4a", 0, 0.1516, 0], ["Ge", "4a", 0, 0.2722, 0.1904], ["Te", "4a", 0, 0.1187, 0.7267], ["Te", "4a", 0, 0.221, 0.4236], ["Te", "4a", 0, 0.4, 0.6875], ["Te", "4a", 0, 0.4846, 0.4709]]}}, "values": {"volume_Å3_per_atom": 31.12, "density_g_per_cm3": 6.0, "formation_energy_eV_per_atom": -0.47, "band_gap_eV": 0.24, "least_direct_gap_eV": 0.3, "magnetic_order": "none"}, "measured": ["Measured at 150 K: a = 3.979 Å, b = 15.930 Å and c = 10.996 Å (Lee et al., Acta Crystallographica E, 2007; COD 2215468). The relaxed volume is 7.1% larger. In the measured cell, the relaxed fractional coordinates put every atom within 0.04 Å of its measured place."], "notes_on_the_results": {"notes": ["Relaxed ZrGeTe₄: space group Cmc2_1, 12 atoms in the primitive cell, 31.12 Å³ per atom, 6.00 g/cm³", "Neighbours: Zr has 1 Ge at 2.91 Å and 7 Te (4 at 3.02, 2 at 3.05 and 1 at 3.11 Å). Ge has 5 Te (2 at 2.74, 1 at 2.77 and 2 at 3.48 Å) and 1 Zr at 2.91 Å [2 more Te at 3.60 Å]. Te1 has 2 Ge at 2.74 Å (96° apart) and 1 Zr at 3.11 Å. Te2 has 1 Ge at 2.77 Å and 2 Zr at 3.02 Å. Te3 has 1 Te at 2.81 Å, 2 Zr at 3.05 Å and 2 Ge at 3.48 Å. Te4 has 1 Te at 2.81 Å and 2 Zr at 3.02 Å.", "The strongest bonds, judged by their lengths, form layers, and the shortest contact between those is Te–Te at 3.68 Å.", "DFT ends in this structure both from the starting structure and from a learned potential's guess.", "Formation energy: −0.470 eV per atom, from hcp Zr (space group P6_3/mmc), Ge (space group Fd-3m) and trigonal Te (space group P3_121).", "Magnetism: no moments survive from a start with parallel spins.", "Band gap (rVV10): 0.24 eV, indirect, from the zone-boundary point k = (0, 1, 0) to the zone-boundary point k = (0, 0, 0.5). The least direct gap is 0.30 eV, at the zone-boundary point k = (0, 1, 0). Spin–orbit coupling, which is left out, may narrow or close this gap. In our tests on 257 tellurides, pooled over methods from PBE and r²SCAN to hybrids and G₀W₀, it took 0.2 eV off the gap in the median, and up to 0.6. Here k is in the reciprocal axes of the conventional cell."]}, "run_times": {"this_calculation": ["VASP, rVV10 single point, 4 runs (12 atoms): from 85 s (20 k-points, spin-polarised, light settings) to 3.0 min (80 k-points) on 16 vCPUs, summing to 7.7 min.", "The learned potential PET-OMat, finite-difference Hessian to precondition DFT's relaxation, 3 runs (12 atoms): 10 to 11 s each on 4 vCPUs (AMD EPYC), summing to 31 s.", "VASP, rVV10 relaxation, 3 runs (12 atoms): from 3.6 min (20 k-points, 4 steps) to 7.2 min (24 k-points, 5 steps) on 16 vCPUs, summing to 17 min.", "VASP, rVV10 single point with band energies (12 atoms, 81 k-points, bands at 81 k-points): 4.3 min on 16 vCPUs (Intel Xeon).", "Together these used 7.8 vCPU-hours."]}}